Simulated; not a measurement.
{"formula": "CoIn2", "space_group": "P-1", "property": "magnetic ground state among collinear orders", "method": {"name": "r²SCAN", "program": "dft", "known_error": "On metals of V to Ni other than oxides and halides in our tests, it told rightly whether a magnet has a net moment or is an antiferromagnet in 82 of 96, made strong magnets' net moments 14% too large on average, and gave moments to 13 of 22 that have no magnetic order."}, "notes": ["The moments are spins alone, and a site's is that within a sphere whose radius is about 0.4 of its atom's shortest bond.", "A label such as Co1 counts that element's sites, in the structure's order.", "Moments that are too large can reverse the polarisation's sign, as they do in iron.", "r²SCAN puts the magnetic metals Cr, Fe and Co too low in energy beside many of their compounds, so one that has been made can seem unstable, most of all where that element is among its competing phases.", "In our tests r²SCAN made most magnetic metals' net moments too large, a few by over half. A weak moment can be several times too large, and even a large one may not be real."], "caution": "Some of these results are doubtful; see the notes after them.", "values": {"magnetic_order": "ferrimagnetic", "kind_of_order_is_decided_in_this_method": false, "net_moment_μB_per_formula_unit": 0.64, "magnetisation_T": 0.14, "site_moments_μB": {"Co1": 1.48, "Co4": 1.47, "Co3": 1.3, "Co2": -1.35}, "spin_polarisation_at_fermi_level_percent": -15, "list_of_orders": [{"order": "spins opposed in none of the Co–Co pairs at 2.68 Å and all at 4.56 Å", "energy_meV_per_magnetic_atom": -10.3}, {"order": "parallel spins", "energy_meV_per_magnetic_atom": 0}, {"order": "spins opposed in 1/4 of the Co–Co pairs at 2.68 Å and all at 4.56 Å", "energy_meV_per_magnetic_atom": 14.8}, {"order": "spins opposed in half of the Co–Co pairs at 2.68 Å and half at 4.56 Å", "energy_meV_per_magnetic_atom": 15.3}, {"order": "spins opposed in all of the Co–Co pairs at 2.68 Å and all at 4.56 Å", "energy_meV_per_magnetic_atom": 37}]}, "structure": {"cell": {"a": 5.322, "b": 9.301, "c": 9.375, "alpha": 75.49, "beta": 89.86, "gamma": 82.07}, "sites": [["Co", "2i", 0.0168, 0.0061, 0.2495], ["Co", "2i", 0.1108, 0.495, 0.3907], ["Co", "2i", 0.3887, 0.5058, 0.109], ["Co", "2i", 0.4798, 0.996, 0.2507], ["In", "2i", 0.1308, 0.4228, 0.8909], ["In", "2i", 0.1869, 0.2435, 0.6079], ["In", "2i", 0.1949, 0.2583, 0.2707], ["In", "2i", 0.2306, 0.0803, 0.9761], ["In", "2i", 0.2688, 0.92, 0.5238], ["In", "2i", 0.3026, 0.7432, 0.2298], ["In", "2i", 0.3161, 0.7565, 0.8917], ["In", "2i", 0.3697, 0.5745, 0.6104]], "relaxed_in": "r²SCAN", "starting_structure": "a measured one from the Crystallography Open Database"}, "ground_state": {"method": "r²SCAN", "program": "dft", "energy_above_hull_meV_per_atom": 54}, "notes_on_the_results": {"notes": ["By their coarse meshes of k-points, the list's energies can be several meV off.", "The polarisation is averaged over about 0.1 eV, and is negative since it favours the minority spin.", "The crystal's relaxation began in space group Fddd with 12 atoms in the primitive cell, and didn't keep that symmetry.", "The magnetic order is undecided, since the lowest states are too close to rank with confidence. One of them has opposed spins and no net moment, and the values are for another. Spins are parallel out to 2.87 Å, and opposed in all of the Co2–Co3 pairs at 3.01 Å.", "This is the lowest state found from 12 collinear starts. The list's distances and energies, per Co, are from rougher runs with fewer k-points, on the structure to which parallel spins first relaxed. The order that ends lowest has 1/4 at 2.68 Å and half at 4.56 Å opposed. With the two compared states relaxed and with the full k-points, this state lies 10.7 meV per Co below parallel spins. The order that is lowest in the list ends 2.2 meV per Co above this one. The list leaves out further states, from +25 up."]}}